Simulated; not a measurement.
{"formula": "MgPdSi", "space_group": "P2_1/c", "property": "surface energy and work function", "of": {"face": "(1 0 0)", "termination": "MgSi, with Pd at 0.96 Å beneath it as cut"}, "method": {"name": "r²SCAN on a slab", "program": "dft", "known_error": "In our r²SCAN tests, work functions were 0.2 eV too low on average and up to 0.7 (37 faces of 16 crystals), and five elements' mean surface energies within 21% of measurement; compounds' are untested."}, "notes": ["The surface stress is rough: in our test on one face of a metal, it went from 0.8 to 1.9 N/m with the mesh and the thickness.", "The cut breaks 20.6 Mg–Si (2.92 to 2.94 Å), 10.3 Mg–Pd (3.01 Å) and 5.2 Si–Si (2.33 Å) bonds per nm², for the two new faces together.", "The slab is bare and stoichiometric. A learned potential (PET-OMat) chose its cut and starting positions, from which r²SCAN relaxed it. A reconstruction may have been missed, and no other thickness was tried."], "values": {"surface_energy_J_per_m2": 1.13, "work_function_eV": 4.13, "tensile_surface_stress_averaged_over_directions_N_per_m": 1.1, "outer_atoms_move_out_from_slab_middle_A": {"Mg": -0.17, "Si": 0.04}}, "structure": {"cell": {"a": 5.57, "b": 5.237, "c": 7.414, "beta": 114.52}, "sites": [["Mg", "4e", 0.2052, 0.1156, 0.3838], ["Pd", "4e", 0.3882, 0.6055, 0.299], ["Si", "4e", 0.1926, 0.6135, 0.5294]], "relaxed_in": "r²SCAN", "starting_structure": "a guess, made by putting other elements into another crystal's structure, and relaxing or resizing it with learned potentials", "slab": {"atoms": 36, "thickness_A": 15.2, "surface_cell": {"a": 5.24, "b": 7.41, "gamma": 90.0}}}, "ground_state": {"method": "r²SCAN", "program": "dft", "energy_above_hull_meV_per_atom": 17, "magnetic_order": "none"}, "notes_on_the_results": {"notes": ["Another cut of this face gives 1.18 J/m²."]}, "run_times": {"this_property": ["The learned potential PET-OMat, first guess at the structure, which DFT may not use (12 atoms): 11 s on 4 vCPUs (AMD EPYC).", "The learned potential PET-OMat, screening and relaxations of candidate slabs, 3 runs (at most 112 atoms): from 70 s (1 face) to 6.9 min (16 faces) on 16 vCPUs (AMD EPYC), summing to 9.3 min.", "r²SCAN relaxation in a fixed cell, 6 runs (cell with vacuum): from 25 s (36 atoms, 35 k-points, 4 steps) to 1.9 min (48 atoms, 28 k-points, 4 steps) on 16 vCPUs, summing to 7.0 min.", "r²SCAN single point, 10 runs: from 35 s (24 atoms, 600 k-points) to 3.1 min (48 atoms, 60 k-points, cell with vacuum) on 16 vCPUs, summing to 12 min.", "Together these used 7.5 vCPU-hours.", "These runs were for 6 cuts of its faces together."]}}